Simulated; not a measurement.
{"property": "capture of carriers at a defect's level", "host": "zinc-blende GaAs", "formula": "GaAs", "space_group": "F-43m", "defect": "Se on a site of As next to Sn on a site of Ga", "symbol": "Se_As–Sn_Ga", "level": "(+2/+1)", "series": ["Capture at the levels of Se_As–Sn_Ga in zinc-blende GaAs", "Capture at the (+2/+1) level of Se_As in zinc-blende GaAs, alone and with a neighbouring defect", "Capture at the (+2/+1) level of Sn_Ga in zinc-blende GaAs, alone and with a neighbouring defect"], "method": "Every value is calculated by DFT, and not measured, in our plane-wave PAW DFT code. Each is under its method's name: the screened hybrid HSE06; DD-r²SCAN, which is r²SCAN with a share of 1/ε∞ = 0.086 of unscreened exact exchange; the middle-range hybrid HISS; or plain r²SCAN, whose gap is too narrow. The cell has 216 sites, on r²SCAN's lattice, with one mean-value k-point and smooth cutoffs centred on 300 eV (HSE06 and HISS) and 450 eV (DD-r²SCAN and r²SCAN). The defect's runs and the band edges take large frozen cores for As. Each charge's start came from a search of many sites, shapes and spins in r²SCAN and HSE06, on an earlier build. HSE06 relaxed those starts. To find two states that a downhill path joins, one charge's structure is then given the other charge and relaxed. Each method relaxed both states at those spins, and followed each along the line through the minima, with closed shells kept unpolarised. Lower electronic states were searched for at both minima's structures, and not at the other points. The points take a looser SCF tolerance than the default, which moved a test's energy by under 0.2 meV. Where the carrier leaves its orbital on the defect, the difference of the two curves is extended as a straight line. Levels have Kumagai and Oba's correction (Phys. Rev. B 89, 195205), and count from that method's own band edges. The ions beyond the cell are added, as a second vibration that a point charge displaces, to the relaxation energies, Huang–Rhys factors, light, barriers and cross-sections. Cross-sections follow Alkauskas, Yan and Van de Walle (Phys. Rev. B 90, 075202), on each method's anharmonic curves. All take HSE06's electron–phonon coupling with the bands within 26 meV of the edge, uncorrected for the cell's charge, and a point charge's Sommerfeld factor at HSE06's harmonic mean mass. That analysis is by our own code. There is no spin–orbit coupling, dispersion term, vibrational entropy or narrowing of the gap by vibrations.", "lab_check": {"result": "This kind missed most of the marks that were set before it was compared with measurements. Only its levels passed. The figures are HSE06's, mostly for Si, Ge and GaN, and no gate oxide or silicon nitride was checked.", "levels": "Passed in HSE06 and DD-r²SCAN, and missed in the other two. 55 of 57 were found, and missed by 0.13 eV on average (10% of the gap), and by up to 0.67. DD-r²SCAN's missed by 0.13, HISS's by 0.18 and r²SCAN's by 0.28. Differences within a host missed by 0.14 eV, which is 90% of their mean size, though those over 0.2 eV had the right sign in 93% of pairs. The only three in oxides (Ga₂O₃ and ZnO) were all about 0.4 eV too shallow (34 to 71% of their depth). HSE06's gaps of GaN and AlN are 8% too narrow, and the other hybrids' 5 to 16% too wide. Oxides' gaps may be further off.", "relaxation_energies": "Missed. 20 were too large by 0.17 eV on average (53% of the measured mean), as an offset and not a factor, and the other hybrids' were larger still. In GaN about 0.07 eV of that comes from how the measured ones are defined. Changes within a host were good to 28%, and those over 0.1 eV had the right sign in 96% of pairs. Ten phonon energies were 37% too low, largely as they leave out the ions beyond the cell.", "light": "Missed. All 16 energies were too low, by 0.45 eV on average (17%; DD-r²SCAN's missed by 12% and HISS's by 11%) and by up to 1.3 in ZnO, though changes over 0.2 eV within a host all had the right sign. Ten widths in GaN were within 11% on average, but their order was unreliable.", "cross_sections": "Missed badly. 30 of 44 got a value. The 16 that release under three times their relaxation energy were off by a median factor of 10, and by up to 10⁵. The other 14 were off by a median factor of about 6,000, and by up to 10¹⁰ or more, nearly all too low, as were all 7 at attractive centres.", "barriers": "Missed. The cross-sections' own had a value for only 11, which missed by 0.02 eV on average, or as much as their size. Of the 16 classical barriers on the curves, 8 were under 0.1 eV, and the rest were 0.12 to 2.3 eV. So a high barrier or a small cross-section here doesn't show that the real capture is slow."}, "known_error": "A random sample, of 69 levels of 25 defects, was repeated in HSE06 in a cell about twice as large, at one k-point. In gaps over 2 eV the levels moved by 0.3% of the gap on average, the relaxation energies by 1.5% of their mean and the barriers by 5% of theirs. In narrower gaps those were 1.3%, 7% and 27%, the last mostly in a few cases. Cross-sections typically moved under twofold, but at worst by over 10⁵ (in Ge). By the later, fuller set of those repeats, about one in nine distances between the minima, and one in seven Huang–Rhys factors, moved by 10% or more. Searching 26 crossings in all coordinates changed their barriers by about 20% of their mean, and lowered 5 by over 0.1 eV. In a small cell, VASP's HSE06 repeated 172 sums of the two relaxation energies to 0.3% of their mean in the wider gaps, and to 0.5% in the narrower. In one more it ended in another electronic state, and was 55% higher. A barrier that rests on an extended curve is rough. Searching 61 defects again, with three times the random moves, found a lower state at 7 of their 183 stable charges (4%).", "definitions": "Q is the mass-weighted distance along the straight line from the higher charge's minimum (x = 0) to the lower's (x = 1). A charge's relaxation energy is its energy at the other's structure above its own minimum. Its phonon energy is from the cell's curvature along Q about that minimum, and its Huang–Rhys factor counts the phonons in its relaxation. A barrier on the curves is the least classical energy at which the two states meet, with the carrier at its band's edge. Tunnelling or a crossing off the line can make a real activation energy far lower, and a repulsive centre's field adds to it. Marcus's is (released − λ)²/4λ, for the mean relaxation energy λ, where the two are within twofold. A capture is inverted if it releases more than the final charge's relaxation energy. Light's energies are vertical ones, between the level and that band's edge. They're given where they lie in the gap and both charges keep the carrier on the defect, and don't show that it glows. A width is at half height, for a Gaussian. It takes one vibration along the line for all those in the cell, and so is narrower than they would give wherever soft and stiff ones both take part. A cross-section is for direct capture by many phonons alone, into one final structure, and is the coefficient over √(3kT/m), with the density-of-states mass. It leaves out capture through excited or hydrogen-like states, other vibrations, Auger capture and light, so a real one can be far larger. The carrier is taken to be in its band, though many oxides trap holes by themselves. A host's atom between the sites, with an empty site beside it, has sometimes just swung aside by about 1 Å, with its bonds whole. A small v is a vacancy.", "notes_with_values_in_HSE06_unless_they_name_another_method": ["Some of these results are doubtful; see the notes after them."], "band_gap_eV": {"HSE06": 1.35, "DD-r²SCAN": 1.35, "HISS": 1.72, "r²SCAN": 0.96}, "level_above_valence_band_eV": {"HSE06": 1.07, "DD-r²SCAN": 1.02, "HISS": 1.27, "r²SCAN": 0.8}, "distance_between_the_minima_u½Å": {"HSE06": 3.92, "DD-r²SCAN": 3.95, "HISS": 3.88, "r²SCAN": 3.83}, "longest_move_of_an_atom_Å": {"HSE06": 0.32, "DD-r²SCAN": 0.33, "HISS": 0.33, "r²SCAN": 0.31}, "part_of_each_relaxation_energy_from_ions_beyond_the_cell_eV": 0.01, "states": [{"charge": 2, "net_spin_μB": 0, "structure_in_HSE06": "One Se lies on a 4-fold site of As, with 3 Ga at 2.59 Å and 1 Sn at 2.66 Å. One Sn lies on a 4-fold site of Ga, with 3 As at 2.58 Å and 1 Se at 2.66 Å. Those two atoms are 2.66 Å apart.", "relaxation_energy_eV": {"HSE06": 0.39, "DD-r²SCAN": 0.4, "HISS": 0.45, "r²SCAN": 0.35}, "phonon_energy_meV": {"HSE06": 15, "DD-r²SCAN": 15, "HISS": 16, "r²SCAN": 14}, "Huang_Rhys_factor": {"HSE06": 25.0, "DD-r²SCAN": 26.0, "HISS": 27.0, "r²SCAN": 24.0}}, {"charge": 1, "net_spin_μB": 1, "structure_in_HSE06": "One Se lies 0.42 Å from a 4-fold site of As, with 3 Ga at 2.50 to 2.51 Å and 1 Sn at 2.85 Å. One Sn lies on a 4-fold site of Ga, with 3 As at 2.62 to 2.63 Å and 1 Se at 2.85 Å. Those two atoms are 2.85 Å apart.", "relaxation_is_a_rough_one_from_an_extended_curve_in": "HSE06, DD-r²SCAN, HISS and r²SCAN", "relaxation_energy_eV": {"HSE06": 0.27, "DD-r²SCAN": 0.29, "HISS": 0.34, "r²SCAN": 0.26}, "phonon_energy_meV": {"HSE06": 12, "DD-r²SCAN": 13, "HISS": 14, "r²SCAN": 12}, "Huang_Rhys_factor": {"HSE06": 21.0, "DD-r²SCAN": 22.0, "HISS": 24.0, "r²SCAN": 21.0}}], "electron_capture": {"reaction": "Se_As–Sn_Ga(+2) + e⁻ → Se_As–Sn_Ga(+1)", "centre": "attractive", "energy_released_eV": {"HSE06": 0.28, "DD-r²SCAN": 0.33, "HISS": 0.45, "r²SCAN": 0.16}, "barrier_rests_on_an_extended_curve_in": "HSE06, DD-r²SCAN, HISS and r²SCAN", "barrier_on_the_curves_eV": {"HSE06": 0.0, "DD-r²SCAN": 0.0, "HISS": 0.01, "r²SCAN": 0.01}, "Marcus's_barrier_eV": {"HSE06": 0.0, "DD-r²SCAN": 0.0, "HISS": 0.0, "r²SCAN": 0.02}, "absorbed_light_that_frees_the_carrier_eV": {"HSE06": 0.67, "DD-r²SCAN": 0.73, "HISS": 0.9, "r²SCAN": 0.51}, "doubts_on_the_cross_section": "A value over 7.0e-13 cm² passes what s-wave scattering allows at 300 K, so it only shows that the capture is very fast.", "direct_multiphonon_cross_section_at_300_K_cm²": {"HSE06": 9.1e-13, "DD-r²SCAN": 9.2e-13, "HISS": 6.5e-13, "r²SCAN": 3.4e-13}, "its_range_among_the_hybrids_in_decades": 0.2, "in_HSE06": {"coupling_eV_per_u½Å": 0.051, "coupling_taken_at": "Se_As–Sn_Ga(+1)", "Sommerfeld_factor_at_300_K": 5.9, "coefficient_at_300_K_cm³_per_s": 4.3e-05, "cross_section_cm²": {"150 K": 2.4e-12, "450 K": 5e-13}, "its_activation_energy_near_300_K_eV": -0.04}}, "hole_capture": {"reaction": "Se_As–Sn_Ga(+1) + h⁺ → Se_As–Sn_Ga(+2)", "centre": "repulsive", "energy_released_eV": {"HSE06": 1.07, "DD-r²SCAN": 1.02, "HISS": 1.27, "r²SCAN": 0.8}, "barrier_rests_on_an_extended_curve_in": "DD-r²SCAN", "barrier_on_the_curves_eV": {"HSE06": 0.26, "DD-r²SCAN": 0.22, "HISS": 0.34, "r²SCAN": 0.12}, "Marcus's_barrier_eV": {"HSE06": 0.41, "DD-r²SCAN": 0.33, "HISS": 0.49, "r²SCAN": 0.2}, "emitted_light_eV": {"HSE06": 0.68, "DD-r²SCAN": 0.62, "HISS": 0.82, "r²SCAN": 0.45}, "its_width_at_0_K_eV": {"HSE06": 0.18, "DD-r²SCAN": 0.18, "HISS": 0.2, "r²SCAN": 0.17}, "direct_multiphonon_cross_section_at_300_K_cm²": {"HSE06": 5.1e-20, "DD-r²SCAN": 1.7e-19, "HISS": 3e-21, "r²SCAN": 3.4e-18}, "its_range_among_the_hybrids_in_decades": 1.8, "in_HSE06": {"coupling_eV_per_u½Å": 0.0069, "coupling_taken_at": "Se_As–Sn_Ga(+1)", "Sommerfeld_factor_at_300_K": 0.13, "coefficient_at_300_K_cm³_per_s": 7.9e-13, "cross_section_cm²": {"150 K": 4.8e-23, "450 K": 9.4e-19}, "its_activation_energy_near_300_K_eV": 0.22}}, "agreement_between_methods": {"the_level_lies": {"in the gap's upper half": "HSE06, DD-r²SCAN, HISS and r²SCAN"}, "the_lower_barrier_on_the_curves_is": {"the electron's": "HSE06, DD-r²SCAN, HISS and r²SCAN"}, "the_electron's_capture_is": {"inverted": "HSE06, DD-r²SCAN and HISS", "not inverted": "r²SCAN"}, "the_hole's_capture_is": {"inverted": "HSE06, DD-r²SCAN, HISS and r²SCAN"}, "range_of_λ_among_the_hybrids_as_percent_of_its_mean": 18}, "atoms_in_HSE06": {"orbital_that_takes_the_carrier": "By Löwdin's projections at x = 0.5 and one k-point, which can make like atoms differ, it has 29% on Sn1 (mostly s), 14% on Se1 (mostly p), 7% on As1 (mostly p), 7% on As2 (mostly p) and 6% on As3 (mostly p), and 12% on the half of the atoms that is furthest from the defect.", "bonds_and_near_distances_that_change_most_Å_from_+2_to_+1": ["Se1–Sn1 2.657 → 2.854", "Ga3–Se1 2.593 → 2.503", "Ga2–Se1 2.592 → 2.504", "Ga1–Se1 2.587 → 2.510", "As3–Sn1 2.580 → 2.628", "As1–Sn1 2.580 → 2.622"], "columns": "atom | place at x = 0, in Å from the defect's middle | move to x = 1, in Å | moments at x = 0 and 1, in μB | Bader charges likewise", "nearest_atoms": ["Se1 | 0.77 -0.77 -0.76 | 0.18 -0.18 -0.20 | 0.00 0.18 | -0.82 -0.84", "Sn1 | -0.77 0.77 0.76 | 0.08 -0.08 -0.05 | 0.00 0.26 | 0.93 0.78", "As1 | 0.81 2.21 2.21 | -0.04 0.04 0.03 | 0.00 0.09 | -0.76 -0.79", "As2 | -2.21 -0.81 2.21 | -0.04 0.04 0.03 | 0.00 0.09 | -0.76 -0.80", "As3 | -2.21 2.21 -0.82 | -0.01 0.01 0.06 | 0.00 0.07 | -0.76 -0.80", "Ga1 | 2.23 -2.23 0.80 | 0.02 -0.02 -0.05 | 0.00 0.01 | 0.85 0.87", "Ga2 | 2.23 0.80 -2.23 | 0.03 -0.05 -0.03 | 0.00 0.01 | 0.85 0.86", "Ga3 | -0.80 -2.23 -2.23 | 0.05 -0.03 -0.03 | 0.00 0.01 | 0.85 0.86"]}, "curves_in_HSE06": {"columns": "x | Q in u½Å | the cell's energy in eV above its own minimum, of Se_As–Sn_Ga(+2) | of Se_As–Sn_Ga(+1). Brackets mark a point that the curve leaves out, as one charge's electrons are changing their state there or before it, and a dash one that wasn't obtained.", "points": ["-2.28 | -8.93 | 2.636 | –", "-1.73 | -6.79 | 1.426 | –", "-1.18 | -4.61 | 0.621 | (1.015)", "-0.60 | -2.34 | 0.152 | (0.525)", "0.00 | 0.00 | 0.000 | (0.242)", "0.25 | 0.98 | 0.025 | 0.145", "0.50 | 1.96 | 0.097 | 0.068", "0.75 | 2.94 | 0.214 | 0.017", "1.00 | 3.92 | 0.372 | 0.000", "1.71 | 6.71 | 1.024 | 0.145", "2.45 | 9.60 | 1.935 | 0.588", "3.27 | 12.80 | (2.894) | 1.374", "4.20 | 16.46 | – | 2.329"]}, "host_crystal": {"primitive_cell_Å": ["2.8340 -2.8341 0.0000", "-2.8340 0.0000 -2.8340", "2.8340 2.8341 0.0000"], "supercell_matrix": [[3, 6, 3], [3, 0, 3], [3, 0, -3]], "nearest_image_Å": 17, "means_over_directions_in_r²SCAN": {"optical_permittivity": 11.67, "static_permittivity": 13.6, "mean_longitudinal_optical_phonon_meV": 36}, "masses_of_one_band_and_valley_in_HSE06": {"electron": {"density_of_states": 0.061, "harmonic_mean": 0.061}, "hole": {"density_of_states": 0.58, "harmonic_mean": 0.13}}}, "notes_on_the_results": {"notes_with_values_in_HSE06_unless_they_name_another_method": ["Se_As–Sn_Ga(+1) is never the lowest charge (a negative U), by at least 0.03 eV: +2 and 0 are equal at 1.03 eV from the valence band's edge.", "In the search for starts this pair at +2 and +1 lay above its separated parts at every Fermi level, so there it isn't bound, and would last only while they can't move.", "In this host bonds that should be equal can come out slightly unequal. "]}, "run_times": ["HSE06 relaxation and search for lower electronic states in our DFT code, 3 runs (216 atoms): 29 to 33 s each on one H100.", "HSE06 in our DFT code: both charges' relaxations, the points of both curves, and the searches for lower electronic states (216 atoms): 255 s on one H100.", "HSE06 relaxation of the perfect supercell, and band edges in the primitive cell, in our DFT code (216 atoms): 13 s on one H200.", "HSE06 electron–phonon couplings with the band edges in our DFT code (216 atoms): 178 s on one H100.", "DD-r²SCAN in our DFT code: both charges' relaxations, the points of both curves, and the searches for lower electronic states (216 atoms): 458 s on one H100.", "DD-r²SCAN relaxation of the perfect supercell, and band edges in the primitive cell, in our DFT code (216 atoms): 23 s on one H100.", "HISS in our DFT code: both charges' relaxations, the points of both curves, and the searches for lower electronic states (216 atoms): 308 s on one H100.", "HISS relaxation of the perfect supercell, and band edges in the primitive cell, in our DFT code (216 atoms): 24 s on one H100.", "r²SCAN in our DFT code: both charges' relaxations, the points of both curves, and the searches for lower electronic states (216 atoms): 2,827 s on 32 vCPUs (AMD EPYC 9755).", "r²SCAN relaxation of the perfect supercell, and band edges in the primitive cell, in our DFT code (216 atoms): 41 s on 32 vCPUs (AMD EPYC)."]}